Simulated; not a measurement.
{"step": "Si3H8* + I* → SiH3SiH2SiH2* + HI*", "covered_by": "I*, 10 in the cell, or 6.5 a nm²", "face": "TaSi₂(10-12)", "about": "Part of a network of reactions for the thermal atomic layer deposition of TaSi2 on itself. The slab was cut from the crystal at rev-vdW-DF2's lattice (a = 4.800, c = 6.586 Å), and is 7.6 Å thick, with its lowest 52% of atoms held and Si outermost. In rev-vdW-DF2 it had the lowest surface energy of 24 endings of 6 low-index faces that aren't polar, each in its smallest cell, at chemical potentials midway between those of the film's equilibria with its two neighbouring solids. In rev-vdW-DF2's tests of this slab with Cl, CO and an adatom, a finer k-mesh than the energies' moved an energy of adsorption by up to 0.009 eV (0.6%), a wider cell (where the site was the same) by 0.01 eV (0.7%), and more held layers by 0.06 eV (3.8%), where the percentages are of those energies' mean size.", "method": "Plane-wave PAW DFT in our DFT code. rev-vdW-DF2 made the structures and vibrations, from starts that learned potentials proposed, and r²SCAN+rVV10, optB88-vdW and RPBE are single points on those structures. optB88-vdW is close kin to rev-vdW-DF2, so their agreement shows little. RPBE has no dispersion, so it binds large fragments too weakly, to the slab and to each other. A star marks what is adsorbed. Energies are electronic, with no zero-point energy unless they say so. PET-MAD ran with D3 dispersion. The slab is Ta27Si60, with its lowest 45 atoms held, in a cell of 1.53 nm² by 27.5 Å, with a dipole correction. Its k-mesh is 2×2 shifted for structures and 3×3 shifted for energies, which are extrapolated from a Gaussian smearing of 0.2 eV. Each energy had a search for lower electronic states. rev-vdW-DF2's also tested for a magnet, and the other methods have spin only where it found one. In a bond or a structure the slab's atoms are marked (s) and the layer's (l), and z is from the slab's highest atom under the layer alone. Atoms count as bonded within 1.22 times the sum of their covalent radii plus 0.1 Å, and hollows of different stacking aren't told apart. Wavenumbers are with the slab held still, so by the reduced mass the stretch of a bond to one of its atoms is too low, by up to about half where that atom is much the lighter. The layer is held still too, so the stretch of a heavy atom's bond to one of its light atoms can be several times too low. The layer's copies are spectators, and whatever the equation names is added to them. Every structure has that same count, which stay whole on the slab but are arranged anew, and its energy is taken against the layer alone, as its own search arranged it, which needn't be the lowest way. What is added can squeeze the spectators into the rest of a small cell, which can cost more than on a wide face at this coverage. Only a metal atom that is added, bare or in a complex, may bond to spectators, and not if one of its ligands is their like. Any other bond to one counts as another species, and so as another step. Whether such a layer would form, or last at a process's temperature, isn't tested here. Each reactant and product is at its lowest found, in a cell of its own with the whole layer. But Si3H8* was sought by landing the free molecule, so a lower form may lie behind a barrier. A path may pass through such a form, and the values still count from the given one.", "the_layer_alone_in_rev-vdW-DF2": {"copies_by_their_bonds": {"I to 1 Si and 1 Ta": 5, "I to 1 Si": 4, "I to 1 Ta": 1}, "it_rebuilds_the_face": "It moves atoms of the slab by up to about 0.8 Å."}, "search": "The learned potential PET-MAD began 18 scans and 40 guesses with the bonds half made, tried tops in 64 further arrangements of the spectators, and refined the lowest. DFT tried 3 of its lowest paths, and a lower one may exist. Moves between sites, of the spectators too, are taken to be faster than the step.", "known_errors": ["Against 15 barriers of small molecules on Ru, Rh, Ir and NiAl, derived from measurements (three are those of functionals that match molecular beams, one of them RPBE), the mean absolute error was 0.41 eV (46% of the mean size) in rev-vdW-DF2, 0.50 (55%) in r²SCAN+rVV10, 0.35 (39%) in optB88-vdW and 0.16 (18%) in RPBE. On average rev-vdW-DF2 put the 7 from the gas 0.56 eV (77%) too low, the 5 splittings on the surface 0.29 eV (31%) too low and the 3 recombinations 0.28 eV (22%) too high. In rev-vdW-DF2, 29 differences between them of over 0.2 eV (0.87 on average) were 58% off, and 86% had the right sign. So rev-vdW-DF2 missed our pass mark (0.2 eV and 25%, with differences under 50% off and 85% right in sign). RPBE met it. Trends between faces are barely tested. No measured case had a halogen, a precursor or a large ligand, or was on Mo or a silicide.", "That check is of clean faces. Among spectators only two values were checked, water's binding among O on Ru and CO's barrier to burning among O on Rh (with 0.44 of a layer, against the measured 0.5), and the mean absolute error was 0.18 eV (20% of the mean size) in rev-vdW-DF2, 0.33 (37%) in r²SCAN+rVV10, 0.18 (21%) in optB88-vdW and 0.27 (30%) in RPBE. These are too few for a pass.", "A lower arrangement may exist. A fragment that is no step's reactant has seldom had such a start.", "Of 161 random states and tops on covered faces, a search twice as long from another seed found one lower by over 0.1 eV for 29 (18%), by 1.12 eV at most, and only a higher one for 25. It found one for 1 of the 2 that had none.", "In 14 random cases with no spin in the narrower cells, VASP's r²SCAN+rVV10 gave the saddles' heights over their two ends within 0.008 eV of this program's on average (1.0% of their mean size), and 0.04 eV at worst."], "outcome": "The top is a saddle that was converged on DFT's forces, with a negative curvature along its mode. DFT relaxations from its two sides gave the structures before and after it. Those could stop at 0.05 eV/Å, so either may be a shelf and no true minimum.", "top_above_the_reactants_eV": {"covered": {"r²SCAN+rVV10": 2.35, "optB88-vdW": 2.45, "RPBE": 3.02}}, "top_above_the_products_eV": {"covered": {"r²SCAN+rVV10": 1.45, "optB88-vdW": 1.54, "RPBE": 1.92}}, "reaction_energy_eV": {"covered": {"rev-vdW-DF2": 0.88, "r²SCAN+rVV10": 0.9, "optB88-vdW": 0.92, "RPBE": 1.1, "range": "0.22 eV, 23% of their mean size (0.04 eV without RPBE)", "signs": "agree"}, "clean": {"rev-vdW-DF2": 0.67, "r²SCAN+rVV10": 0.69, "optB88-vdW": 0.78, "RPBE": 0.55}}, "rates": {"about": "By transition-state theory, at kT/h over the highest in free energy of the top and the two sides, with no tunnelling, diffusion or count of equivalent paths. Where two fragments meet, a constant is per site, and is to be multiplied by both coverages. The adsorbate's atoms vibrate harmonically on a rigid slab, with imaginary modes and those under 50 cm⁻¹ raised to that, which understates the entropy of what is loosely bound. They leave out the layer's own vibrations and the entropy of its arrangements.", "°C": [200, 300, 400], "forward": {"rev-vdW-DF2_zero_point_change_to_the_top_eV": -0.15, "rev-vdW-DF2_prefactor_over_the_top_at_300_°C_per_s": "1.0e+11", "log10_rate_constant_per_s": {"rev-vdW-DF2": [-11.4, -7.5, -4.7], "r²SCAN+rVV10": [-12.5, -8.4, -5.5], "optB88-vdW": [-13.6, -9.3, -6.2], "RPBE": [-19.6, -14.2, -10.5], "range": [8.2, 6.7, 5.8], "range_without_RPBE": [2.2, 1.8, 1.5]}}, "backward": {"rev-vdW-DF2_zero_point_change_to_the_top_eV": -0.12, "rev-vdW-DF2_prefactor_over_the_top_at_300_°C_per_s": "1.8e+12", "log10_rate_constant_per_s": {"rev-vdW-DF2": [-1.2, 1.2, 2.9], "r²SCAN+rVV10": [-2.0, 0.5, 2.3], "optB88-vdW": [-2.9, -0.2, 1.7], "RPBE": [-7.0, -3.6, -1.2], "range": [5.8, 4.8, 4.1], "range_without_RPBE": [1.7, 1.4, 1.2]}}}, "in_rev-vdW-DF2": {"apart": {"Si3H8*": "it lies clear of the slab", "I*": "I to 1 Si and 2 Ta", "HI*": "it lies clear of the slab", "SiH3SiH2SiH2*": "Si to 1 Si and 2 Ta; H to 1 Ta (×2)"}, "along_the_path": {"before": {"eV_against_the_top_on_the_structures_mesh": -0.57, "parting_Si1–H2_Å": 1.5, "forming_H2–I12_Å": 2.67, "bonded": "Si to 1 Si and 2 Ta; H to 1 Ta (×2); I to 1 Si"}, "top": {"eV_against_the_top_on_the_structures_mesh": 0.0, "parting_Si1–H2_Å": 1.95, "forming_H2–I12_Å": 1.81, "bonded": "Si to 1 Si and 2 Ta; H to 1 Ta (×2); I to 1 Si"}, "after": {"eV_against_the_top_on_the_structures_mesh": -0.65, "parting_Si1–H2_Å": 4.47, "forming_H2–I12_Å": 1.65, "bonded": "Si to 1 Si and 2 Ta; H to 1 Ta (×2)"}}, "at_the_top": {"bonds_to_the_slab_Å": {"Si1–Si(s)": [2.33], "Si1–Ta(s)": [2.62, 2.85], "H3–Ta(s)": [1.92], "H4–Ta(s)": [1.85], "I12–Si(s)": [2.92]}, "own_bonds_Å": {"Si1–H3": 1.68, "Si1–H4": 1.78, "Si1–Si5": 2.4, "Si5–H6": 1.49, "Si5–H7": 1.5, "Si5–Si8": 2.36, "Si8–H9": 1.49, "Si8–H10": 1.49, "Si8–H11": 1.5, "H2–I12": 1.81}, "bader_charge_e": -0.3, "bader_charges_e": {"Si1": 0.6, "Si5": 1.39, "Si8": 2.01, "I12": -0.04}, "work_function_eV": {"the_layer_alone": 4.92, "with_it": 4.7}, "wavenumbers_cm-1": "479i 54 70 74 84 87 116 120 138 159 199 314 354 366 410 437 460 488 512 581 663 708 767 834 842 876 903 913 1216 1383 1582 2114 2125 2152 2171 2184", "to_the_nearest_spectators_Å": ["H6–I(l) 2.87", "Si1–I(l) 3.52", "I12–I(l) 3.70"]}}, "notes": ["Si3H8* is bound differently on the clean face (Si to 1 Si and 2 Ta; H to 1 Ta (×2)), so the two faces' values are of unlike states.", "The clean face's top is no saddle."], "doubts": ["Some of these results are doubtful; see the notes after them."], "notes_on_the_results": {"doubts": ["Si3H8*, with the layer, moves an atom of the slab by about 0.88 Å, so it doesn't simply lie on the face as that was cut.", "In rev-vdW-DF2 1 of 7 starts of Si3H8* didn't stay as they were. The lowest of those bonded to a spectator, or changed or pushed off one, 1.16 eV above the given state.", "On PET-MAD 12 of 56 starts of Si3H8* broke up, so it may split where it reaches the slab, as most of those starts put it in a ready hole in the layer. Its state is only the lowest that stayed whole.", "In rev-vdW-DF2 3 of 4 starts of Si3H8* on the clean face didn't stay as they were. The lowest of those became SiH3SiH2* + SiH2* + H*, 0.81 eV below the given state, which may be short-lived.", "On PET-MAD 12 of 48 starts of Si3H8* on the clean face broke up, so it may split as it lands. Its state is only the lowest that stayed whole.", "I* on the clean face moves an atom of the slab by 1.39 Å, so it doesn't simply lie on the face as that was cut.", "HI*, with the layer, moves an atom of the slab by about 0.88 Å, so it doesn't simply lie on the face as that was cut.", "In rev-vdW-DF2 2 of 5 starts of HI* didn't stay as they were. The lowest of those bonded to a spectator, or changed or pushed off one, 0.02 eV below the given state, which may be short-lived.", "In rev-vdW-DF2 1 of 5 starts of SiH3SiH2SiH2* didn't stay as they were. The lowest of those became SiH3SiH2SiH* + H*, 0.41 eV below the given state, which may be short-lived.", "In rev-vdW-DF2 1 of 4 starts of SiH3SiH2SiH2* on the clean face didn't stay as they were. The lowest of those became SiH3SiHSiH* + 2 H*, 0.05 eV above the given state, which may be short-lived.", "The top, with the layer, moves an atom of the slab by about 1.24 Å, so it doesn't simply lie on the face as that was cut."]}, "run_times": ["a search for a fragment's layers with the learned potential PET-MAD (103 atoms): 1,424 s on 16 vCPUs (AMD EPYC).", "anneals by molecular dynamics, and relaxations with a learned potential, and not DFT (97 atoms): 120 s on one shared H100.", "relaxations with a learned potential, and not DFT (97 atoms): 1 s on one shared H100.", "rev-vdW-DF2 relaxation of a slab in our DFT code, 5 runs (97 atoms): 125 to 229 s each on 16 vCPUs (AMD EPYC, Intel Xeon).", "rev-vdW-DF2 single point on a slab in our DFT code, with a search for lower electronic states, 4 runs (97 to 109 atoms): 62 to 645 s each on 16 vCPUs (AMD EPYC).", "a search for a fragment's poses with the learned potential PET-MAD (98 atoms): 548 s on 16 vCPUs (AMD EPYC).", "a search for a step's saddles with the learned potential PET-MAD, 2 runs (99 to 109 atoms): 2,223 to 2,358 s each on 16 vCPUs (AMD EPYC).", "a search for a fragment's poses among spectators with the learned potential PET-MAD (108 atoms): 962 s on 16 vCPUs (AMD EPYC).", "rev-vdW-DF2 search for a saddle and its ends in our DFT code, with the learned potential PET-MAD choosing the steps (109 atoms): 2,607 s on 16 vCPUs (Intel Xeon).", "r²SCAN+rVV10 single point on a slab in our DFT code, with a search for lower electronic states, 2 runs (97 to 109 atoms): 335 to 432 s each on 16 vCPUs (AMD EPYC, Intel Xeon).", "optB88-vdW single point on a slab in our DFT code, with a search for lower electronic states, 2 runs (97 to 109 atoms): 115 to 180 s each on 16 vCPUs (AMD EPYC, Intel Xeon).", "RPBE single point on a slab in our DFT code, with a search for lower electronic states, 2 runs (97 to 109 atoms): 80 to 93 s each on 16 vCPUs (AMD EPYC).", "rev-vdW-DF2 force constants of an adsorbate by finite differences in our DFT code, 2 runs (109 atoms): 1,081 to 1,254 s each on 16 vCPUs (Intel Xeon)."]}